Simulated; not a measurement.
{"formula": "YBi2F11", "space_group": "Ibam", "property": "plasma frequency and Fermi velocity", "method": {"name": "r²SCAN", "program": "The DFT code and BoltzTraP2 26.3.1", "known_error": "In our tests on 28 metals, its plasma frequencies missed the measured ones by 13% in the median and were mostly too high, most of all in the magnets Fe and FeSn, at 1.7 and 2.6 times the measured."}, "notes": ["BoltzTraP2 interpolated the bands from 12996 irreducible k-points. The sums over the Fermi surface are at 300 K, without spin–orbit coupling. The plasma frequency is Drude's, unscreened. All electrons are taken to have one mean free path λ, which isn't calculated. Correlations that make electrons heavier are left out."], "caution": "Some of these results are doubtful; see the notes after them.", "structure": {"cell": {"a": 8.13, "b": 10.205, "c": 10.772}, "sites": [["Y", "4a", 0, 0, 0.25], ["Bi", "8j", 0.1444, 0.3187, 0], ["F", "4d", 0.5, 0, 0], ["F", "8j", 0.1326, 0.7156, 0], ["F", "16k", 0.0985, 0.1777, 0.1432], ["F", "16k", 0.2173, 0.0706, 0.365]], "relaxed_in": "r²SCAN", "starting_structure": "a calculated one from the Alexandria database"}, "values": {"plasma_frequency_eV": 0.76, "rms_fermi_velocity_1e5_m_per_s": 2.52, "resistivity_times_mean_free_path_1e-16_ohm_m2": 221, "lowest_plasma_frequency_eV": 0.19, "highest_plasma_frequency_eV": 1.22, "resistivity_times_mean_free_path_along_best_axis_1e-16_ohm_m2": 91.5, "resistivity_times_mean_free_path_along_worst_axis_1e-16_ohm_m2": null}, "ground_state": {"method": "r²SCAN", "program": "dft", "energy_above_hull_meV_per_atom": 58, "magnetic_order": "none"}, "notes_on_the_results": {"notes": ["The plasma frequency is 1.22 eV along b, 0.48 along a and 0.19 along c, with a root mean square of 0.76. On their own k-mesh, these sums have 0.056 states per eV and atom at the Fermi level.", "The resistivity times λ is 91.5 × 10⁻¹⁶ Ω m² along b, 434 along a and 2800 along c, with a harmonic mean of 221. A product of over 999 isn't given as a value, since it is only rough, and the k-mesh's noise can make it far too low.", "A plasma frequency under 0.2 eV may be mostly the k-mesh's noise.", "In this method it has few carriers, whose number rests on a slight overlap of the bands, so these figures are only rough.", "The remaining notes are on the crystal's structure and ground state.", "The ground state's bands, in r²SCAN, touch or overlap only slightly, and that functional can close a real gap."]}, "run_times": {"this_property": ["r²SCAN single point with band energies, 40 runs (28 atoms, 96 k-points): from 16 s (bands at 38 k-points) to 83 s (bands at 650 k-points) on 16 vCPUs (AMD EPYC), summing to 37 min.", "BoltzTraP2, band interpolation and Boltzmann transport, 5 runs (28 atoms): from 2 s (3 bands, 38 irreducible k-points) to 14 s (4 bands, 1,408 irreducible k-points) on 4 vCPUs (AMD EPYC), summing to 26 s.", "BoltzTraP2, band interpolation and Boltzmann transport, 2 runs (28 atoms, 4 bands): 49 s (4,331 irreducible k-points) and 9.0 min (12,996 irreducible k-points) on 32 vCPUs.", "Together these used 15 vCPU-hours."]}}